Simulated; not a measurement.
{"formula": "Zr3Mn4Ge4", "space_group": "Immm", "property": "altermagnetism and spin splitting", "method": {"name": "r²SCAN", "program": "dft", "known_error": "Its classing of a given order agreed with a second analysis for all 137 antiferromagnets in our tests, so it is as sure as the calculated order and structure."}, "notes": ["The remaining notes are on the crystal's structure and ground state.", "r²SCAN can give a metal moments that are too large, or that the real one lacks, and can choose the wrong order.", "r²SCAN's large moments on Mn made several metals' volumes over 5% too large in our tests."], "values": {"is_altermagnet": false, "largest_spin_moment_within_a_sphere_μB": 3.29, "best_other_order_less_best_altermagnet_meV_per_magnetic_atom": -62}, "structure": {"cell": {"a": 3.92, "b": 6.999, "c": 13.369}, "sites": [["Zr", "2a", 0, 0, 0], ["Zr", "4j", 0.5, 0, 0.3779], ["Mn", "8l", 0, 0.3043, 0.3252], ["Ge", "4h", 0, 0.1953, 0.5], ["Ge", "4i", 0, 0, 0.2196]], "relaxed_in": "r²SCAN", "starting_structure": "a calculated one from the Alexandria database"}, "ground_state": {"method": "r²SCAN", "program": "dft", "energy_above_hull_meV_per_atom": 42, "magnetic_order": "antiferromagnetic"}, "notes_on_the_results": {"notes": ["In the calculated order, spins are parallel out to 2.74 Å, and opposed in all of the Mn–Mn pairs at 2.91 Å and in none at 3.92 Å. The real crystal's pattern can be another.", "It isn't an altermagnet, since a translation takes one spin's atoms to the other's, which makes the two spins' bands the same at every k-point. Of the orders that were searched, the best altermagnet lies 62 meV per Mn higher. That compares the best order of each sort on the structure and k-points of the search's rougher runs, and so leaves out what each gains by relaxing."]}}